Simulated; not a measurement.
{"material": "amorphous Sn₂Ta₂O₉ on GaN", "family": "amorphous insulators on GaN and silicon carbide", "design": {"channel": "GaN", "host": "Ta", "guest": "Sn", "share": 0.5, "nitrogen": 0}, "what": "one periodic stack of amorphous Sn₂Ta₂O₉ and GaN(0001), with two interfaces", "formula": "Ga120Sn16Ta16H18N120O81", "method": "Quenched from the melt with the learned potential PET-MAD, and partly relaxed in r²SCAN with the channel's inner planes held. The barriers use this stack's line-up, HSE06 edges for the channel, and dielectric-dependent PBE0 edges for the vibrating glass. The channel is two mirrored halves, whose backs are capped with hydrogen and face each other across a gap.", "check_against_measurements": {"summary": "Barriers for holes were compared with 18 photoemission values from three groups, mostly of simple oxides on GaN. A change of insulator within one group's values was 0.63 eV off, against 1.03 eV for predicting no change, but among the metal oxides alone it was hardly better than predicting no change. Barriers for electrons failed the same check (1.6 eV off, no better than no change), and oxynitrides, the interface's own dipole and the other properties are unchecked.", "properties": {"barrier for holes": {"bar": "missed, with an error in a change of 0.63 eV, where 0.5 was allowed and predicting no change gives 1.03", "least_change_taken_as_resolved": "0.65 eV"}}, "failed": {"barrier for electrons": "an error in a change of 1.63 eV, against a bar of 0.50 and 1.60 for predicting no change"}}, "known_limit": "Against 12 measured cases on GaN and SiC, ten of this method's conduction edges were within about 0.8 eV, as often high as low. MgO's was about 3 eV too low, and that of an oxide of Al and Ti 1.5 eV too high. So a change in the barrier for electrons between insulators was no better than predicting none.", "caveats": ["By our own rule, a cell is partly crystallised if its cations' strongest Bragg peak is over half a perfect crystal's. Glassy ones have 0.15 to 0.4 of it, and some lie between.", "The hybrid's gaps of these glasses can miss those of real films by about 2 eV either way. Silica's is 9.9 eV against a measured 8.9 (Afanas'ev and Stesmans, 2000), and MgO's barriers on GaN are 2.3 eV for holes and 0.1 for electrons, against a measured 1.2 and 2.8 (Supardan and colleagues, 2019)."], "against_photoemission": "This very pair wasn't compared. In the check's Ta₂O₅ on GaN, the insulator's conduction edge over the channel's valence edge is 0.78 eV above one group's measured value, and the barrier for holes is 0.44 eV above one group's measured value. This design may miss by another amount.", "quench_ps": 13.8, "partly_crystallised": false, "strongest_bragg_peak_of_the_cations": 0.362, "barriers_ev": {"electrons": 0.2, "holes": 1.222}, "r2scan_gap_at_one_k_point_ev": 2.214, "largest_force_left_ev_angstrom": 0.057, "structure_from_learned_potential": {"lattice_angstrom": [[9.567, 5.524, 0.0], [-9.567, 5.524, 0.0], [0.0, 0.0, 46.05]], "sites_fractional": [["Ga", 0.0032, 0.5008, 0.6083], ["Ga", 0.1659, 0.8305, 0.609], ["Ga", 0.9988, 0.9996, 0.6097], ["Ga", 0.1656, 0.3293, 0.6096], ["Ga", 0.3345, 0.6666, 0.6091], ["Ga", 0.333, 0.1689, 0.6102], ["Ga", 0.5022, 0.5002, 0.6081], ["Ga", 0.666, 0.8319, 0.6093], ["Ga", 0.5017, 0.0002, 0.6084], ["Ga", 0.6639, 0.3334, 0.6087], ["Ga", 0.8346, 0.6711, 0.6115], ["Ga", 0.8331, 0.1662, 0.6086], ["N", 0.1688, 0.666, 0.5942], ["N", 0.3336, 0.0013, 0.5966], ["N", 0.1672, 0.165, 0.5949], ["N", 0.333, 0.4984, 0.5961], ["N", 0.5004, 0.8327, 0.595], ["N", 0.4978, 0.3318, 0.5946], ["N", 0.6681, 0.6679, 0.595], ["N", 0.8302, 0.9986, 0.5955], ["N", 0.6675, 0.1682, 0.5948], ["N", 0.8339, 0.5017, 0.5969], ["N", 0.0013, 0.8337, 0.5956], ["N", 0.0, 0.332, 0.595], ["Ga", 0.1672, 0.6668, 0.5526], ["Ga", 0.3331, 0.0006, 0.5535], ["Ga", 0.1668, 0.1664, 0.5531], ["Ga", 0.333, 0.4997, 0.5533], ["Ga", 0.5002, 0.8331, 0.5529], ["Ga", 0.4993, 0.3326, 0.5527], ["Ga", 0.6674, 0.6671, 0.553], ["Ga", 0.833, 0.9996, 0.5531], ["Ga", 0.6671, 0.1669, 0.5528], ["Ga", 0.8334, 0.5007, 0.5537], ["Ga", 0.9999, 0.8332, 0.5534], ["Ga", 0.0002, 0.3331, 0.5529], ["N", 0.0, 0.5, 0.539], ["N", 0.1667, 0.8333, 0.539], ["N", 0.0, 0.0, 0.539], ["N", 0.1667, 0.3333, 0.539], ["N", 0.3333, 0.6667, 0.539], ["N", 0.3333, 0.1667, 0.539], ["N", 0.5, 0.5, 0.539], ["N", 0.6667, 0.8333, 0.539], ["N", 0.5, 0.0, 0.539], ["N", 0.6667, 0.3333, 0.539], ["N", 0.8333, 0.6667, 0.539], ["N", 0.8333, 0.1667, 0.539], ["Ga", 0.0, 0.5, 0.4965], ["Ga", 0.1667, 0.8333, 0.4965], ["Ga", 0.0, 0.0, 0.4965], ["Ga", 0.1667, 0.3333, 0.4965], ["Ga", 0.3333, 0.6667, 0.4965], ["Ga", 0.3333, 0.1667, 0.4965], ["Ga", 0.5, 0.5, 0.4965], ["Ga", 0.6667, 0.8333, 0.4965], ["Ga", 0.5, 0.0, 0.4965], ["Ga", 0.6667, 0.3333, 0.4965], ["Ga", 0.8333, 0.6667, 0.4965], ["Ga", 0.8333, 0.1667, 0.4965], ["N", 0.1667, 0.6667, 0.4826], ["N", 0.3333, 1.0, 0.4826], ["N", 0.1667, 0.1667, 0.4826], ["N", 0.3333, 0.5, 0.4826], ["N", 0.5, 0.8333, 0.4826], ["N", 0.5, 0.3333, 0.4826], ["N", 0.6667, 0.6667, 0.4826], ["N", 0.8333, 1.0, 0.4826], ["N", 0.6667, 0.1667, 0.4826], ["N", 0.8333, 0.5, 0.4826], ["N", 0.0, 0.8333, 0.4826], ["N", 1.0, 0.3333, 0.4826], ["Ga", 0.1667, 0.6667, 0.4401], ["Ga", 0.3333, 1.0, 0.4401], ["Ga", 0.1667, 0.1667, 0.4401], ["Ga", 0.3333, 0.5, 0.4401], ["Ga", 0.5, 0.8333, 0.4401], ["Ga", 0.5, 0.3333, 0.4401], ["Ga", 0.6667, 0.6667, 0.4401], ["Ga", 0.8333, 1.0, 0.4401], ["Ga", 0.6667, 0.1667, 0.4401], ["Ga", 0.8333, 0.5, 0.4401], ["Ga", 0.0, 0.8333, 0.4401], ["Ga", 1.0, 0.3333, 0.4401], ["N", 0.0, 0.5, 0.4262], ["N", 0.1667, 0.8333, 0.4262], ["N", 0.0, 0.0, 0.4262], ["N", 0.1667, 0.3333, 0.4262], ["N", 0.3333, 0.6667, 0.4262], ["N", 0.3333, 0.1667, 0.4262], ["N", 0.5, 0.5, 0.4262], ["N", 0.6667, 0.8333, 0.4262], ["N", 0.5, 0.0, 0.4262], ["N", 0.6667, 0.3333, 0.4262], ["N", 0.8333, 0.6667, 0.4262], ["N", 0.8333, 0.1667, 0.4262], ["Ga", 0.0, 0.5, 0.3837], ["Ga", 0.1667, 0.8333, 0.3837], ["Ga", 0.0, 0.0, 0.3837], ["Ga", 0.1667, 0.3333, 0.3837], ["Ga", 0.3333, 0.6667, 0.3837], ["Ga", 0.3333, 0.1667, 0.3837], ["Ga", 0.5, 0.5, 0.3837], ["Ga", 0.6667, 0.8333, 0.3837], ["Ga", 0.5, 0.0, 0.3837], ["Ga", 0.6667, 0.3333, 0.3837], ["Ga", 0.8333, 0.6667, 0.3837], ["Ga", 0.8333, 0.1667, 0.3837], ["N", 0.1667, 0.6667, 0.3698], ["N", 0.3333, 1.0, 0.3698], ["N", 0.1667, 0.1667, 0.3698], ["N", 0.3333, 0.5, 0.3698], ["N", 0.5, 0.8333, 0.3698], ["N", 0.5, 0.3333, 0.3698], ["N", 0.6667, 0.6667, 0.3698], ["N", 0.8333, 1.0, 0.3698], ["N", 0.6667, 0.1667, 0.3698], ["N", 0.8333, 0.5, 0.3698], ["N", 0.0, 0.8333, 0.3698], ["N", 1.0, 0.3333, 0.3698], ["H", 0.3333, 1.0, 0.3476], ["H", 0.1667, 0.1667, 0.3476], ["H", 0.3333, 0.5, 0.3476], ["H", 0.5, 0.8333, 0.3476], ["H", 0.6667, 0.6667, 0.3476], ["H", 0.6667, 0.1667, 0.3476], ["H", 0.8333, 0.5, 0.3476], ["H", 0.0, 0.8333, 0.3476], ["H", 1.0, 0.3333, 0.3476], ["Ga", 0.9986, 0.5014, 0.0017], ["Ga", 0.1664, 0.8388, 0.0003], ["Ga", 0.9976, 0.9996, 0.0014], ["Ga", 0.1685, 0.3359, 1.0], ["Ga", 0.3334, 0.6674, 0.9996], ["Ga", 0.3347, 0.1697, 0.9988], ["Ga", 0.499, 0.5002, 0.9985], ["Ga", 0.6655, 0.8383, 0.0017], ["Ga", 0.4959, 0.001, 0.9997], ["Ga", 0.6669, 0.3344, 0.9988], ["Ga", 0.8325, 0.6664, 0.9998], ["Ga", 0.8372, 0.1699, 0.0008], ["N", 0.1659, 0.6704, 0.0133], ["N", 0.3331, 0.0045, 0.0144], ["N", 0.1674, 0.1664, 0.0132], ["N", 0.336, 0.5021, 0.014], ["N", 0.4982, 0.8362, 0.0145], ["N", 0.5002, 0.3343, 0.0135], ["N", 0.6657, 0.6688, 0.0126], ["N", 0.8327, 0.0024, 0.0155], ["N", 0.6666, 0.1671, 0.0127], ["N", 0.8309, 0.4997, 0.0146], ["N", 0.9971, 0.8322, 0.0142], ["N", 0.0019, 0.3366, 0.0148], ["Ga", 0.1669, 0.6674, 0.0561], ["Ga", 0.3337, 0.001, 0.0563], ["Ga", 0.1674, 0.1667, 0.0559], ["Ga", 0.3342, 0.5004, 0.056], ["Ga", 0.4995, 0.8338, 0.0564], ["Ga", 0.4998, 0.3332, 0.0558], ["Ga", 0.6664, 0.6664, 0.0558], ["Ga", 0.8333, 0.0005, 0.057], ["Ga", 0.6665, 0.1668, 0.0557], ["Ga", 0.8325, 0.4994, 0.0565], ["Ga", 0.9995, 0.8327, 0.0564], ["Ga", 0.0006, 0.3336, 0.0567], ["N", 0.0, 0.5, 0.0703], ["N", 0.1667, 0.8333, 0.0703], ["N", 0.0, 0.0, 0.0703], ["N", 0.1667, 0.3333, 0.0703], ["N", 0.3333, 0.6667, 0.0703], ["N", 0.3333, 0.1667, 0.0703], ["N", 0.5, 0.5, 0.0703], ["N", 0.6667, 0.8333, 0.0703], ["N", 0.5, 0.0, 0.0703], ["N", 0.6667, 0.3333, 0.0703], ["N", 0.8333, 0.6667, 0.0703], ["N", 0.8333, 0.1667, 0.0703], ["Ga", 0.0, 0.5, 0.1128], ["Ga", 0.1667, 0.8333, 0.1128], ["Ga", 0.0, 0.0, 0.1128], ["Ga", 0.1667, 0.3333, 0.1128], ["Ga", 0.3333, 0.6667, 0.1128], ["Ga", 0.3333, 0.1667, 0.1128], ["Ga", 0.5, 0.5, 0.1128], ["Ga", 0.6667, 0.8333, 0.1128], ["Ga", 0.5, 0.0, 0.1128], ["Ga", 0.6667, 0.3333, 0.1128], ["Ga", 0.8333, 0.6667, 0.1128], ["Ga", 0.8333, 0.1667, 0.1128], ["N", 0.1667, 0.6667, 0.1267], ["N", 0.3333, 1.0, 0.1267], ["N", 0.1667, 0.1667, 0.1267], ["N", 0.3333, 0.5, 0.1267], ["N", 0.5, 0.8333, 0.1267], ["N", 0.5, 0.3333, 0.1267], ["N", 0.6667, 0.6667, 0.1267], ["N", 0.8333, 1.0, 0.1267], ["N", 0.6667, 0.1667, 0.1267], ["N", 0.8333, 0.5, 0.1267], ["N", 0.0, 0.8333, 0.1267], ["N", 1.0, 0.3333, 0.1267], ["Ga", 0.1667, 0.6667, 0.1692], ["Ga", 0.3333, 1.0, 0.1692], ["Ga", 0.1667, 0.1667, 0.1692], ["Ga", 0.3333, 0.5, 0.1692], ["Ga", 0.5, 0.8333, 0.1692], ["Ga", 0.5, 0.3333, 0.1692], ["Ga", 0.6667, 0.6667, 0.1692], ["Ga", 0.8333, 1.0, 0.1692], ["Ga", 0.6667, 0.1667, 0.1692], ["Ga", 0.8333, 0.5, 0.1692], ["Ga", 0.0, 0.8333, 0.1692], ["Ga", 1.0, 0.3333, 0.1692], ["N", 0.0, 0.5, 0.1831], ["N", 0.1667, 0.8333, 0.1831], ["N", 0.0, 0.0, 0.1831], ["N", 0.1667, 0.3333, 0.1831], ["N", 0.3333, 0.6667, 0.1831], ["N", 0.3333, 0.1667, 0.1831], ["N", 0.5, 0.5, 0.1831], ["N", 0.6667, 0.8333, 0.1831], ["N", 0.5, 0.0, 0.1831], ["N", 0.6667, 0.3333, 0.1831], ["N", 0.8333, 0.6667, 0.1831], ["N", 0.8333, 0.1667, 0.1831], ["Ga", 0.0, 0.5, 0.2256], ["Ga", 0.1667, 0.8333, 0.2256], ["Ga", 0.0, 0.0, 0.2256], ["Ga", 0.1667, 0.3333, 0.2256], ["Ga", 0.3333, 0.6667, 0.2256], ["Ga", 0.3333, 0.1667, 0.2256], ["Ga", 0.5, 0.5, 0.2256], ["Ga", 0.6667, 0.8333, 0.2256], ["Ga", 0.5, 0.0, 0.2256], ["Ga", 0.6667, 0.3333, 0.2256], ["Ga", 0.8333, 0.6667, 0.2256], ["Ga", 0.8333, 0.1667, 0.2256], ["N", 0.1667, 0.6667, 0.2395], ["N", 0.3333, 1.0, 0.2395], ["N", 0.1667, 0.1667, 0.2395], ["N", 0.3333, 0.5, 0.2395], ["N", 0.5, 0.8333, 0.2395], ["N", 0.5, 0.3333, 0.2395], ["N", 0.6667, 0.6667, 0.2395], ["N", 0.8333, 1.0, 0.2395], ["N", 0.6667, 0.1667, 0.2395], ["N", 0.8333, 0.5, 0.2395], ["N", 0.0, 0.8333, 0.2395], ["N", 1.0, 0.3333, 0.2395], ["H", 0.3333, 1.0, 0.2616], ["H", 0.1667, 0.1667, 0.2616], ["H", 0.3333, 0.5, 0.2616], ["H", 0.5, 0.8333, 0.2616], ["H", 0.6667, 0.6667, 0.2616], ["H", 0.6667, 0.1667, 0.2616], ["H", 0.8333, 0.5, 0.2616], ["H", 0.0, 0.8333, 0.2616], ["H", 1.0, 0.3333, 0.2616], ["O", 0.0593, 0.5622, 0.8616], ["O", 0.8375, 0.6382, 0.9602], ["Ta", 0.8311, 0.9974, 0.9387], ["Sn", 0.6669, 0.1771, 0.6729], ["O", 0.1643, 0.491, 0.6948], ["O", 0.0376, 0.6538, 0.7017], ["Ta", 0.5274, 0.7338, 0.7469], ["O", 0.1635, 0.7668, 0.7609], ["Ta", 0.172, 0.6516, 0.8932], ["Sn", 0.6724, 0.6611, 0.6725], ["Sn", 0.0319, 0.3477, 0.9385], ["O", 0.6949, 0.1709, 0.8663], ["Ta", 0.7912, 0.095, 0.8423], ["O", 0.6761, 0.5056, 0.6965], ["O", 0.8664, 0.9126, 0.9073], ["O", 0.5202, 0.5671, 0.8589], ["O", 0.4116, 0.2197, 0.8495], ["O", 0.9222, 0.0279, 0.8542], ["O", 0.978, 0.4804, 0.9613], ["O", 0.5533, 0.7621, 0.9103], ["O", 0.307, 0.8452, 0.9151], ["Ta", 0.6773, 0.2054, 0.9048], ["O", 0.0731, 0.9733, 0.7477], ["O", 0.6397, 0.9066, 0.8469], ["Sn", 0.3314, 0.8093, 0.7884], ["Sn", 0.8383, 0.4937, 0.7196], ["Sn", 0.0082, 0.613, 0.7853], ["O", 0.9874, 0.1699, 0.9137], ["O", 0.0066, 0.6458, 0.9127], ["O", 0.3346, 0.7241, 0.8691], ["O", 0.6083, 0.0125, 0.701], ["O", 0.8407, 0.3442, 0.6932], ["O", 0.5087, 0.4741, 0.9588], ["Ta", 0.2576, 0.132, 0.7521], ["Ta", 0.5064, 0.3461, 0.9328], ["Sn", 0.505, 0.839, 0.6746], ["O", 0.1471, 0.305, 0.6491], ["O", 0.5296, 0.0011, 0.648], ["O", 0.1639, 0.009, 0.9061], ["Ta", 0.3718, 0.3738, 0.8577], ["O", 0.9468, 0.4648, 0.7533], ["Sn", 0.5117, 0.0711, 0.734], ["O", 0.7101, 0.4463, 0.7558], ["O", 0.6717, 0.3434, 0.9586], ["O", 0.277, 0.2118, 0.7087], ["O", 0.459, 0.986, 0.9598], ["O", 0.8304, 0.188, 0.6492], ["O", 0.5346, 0.4978, 0.6472], ["O", 0.2523, 0.4549, 0.8483], ["O", 0.7756, 0.1375, 0.8052], ["O", 0.962, 0.277, 0.8489], ["O", 0.0402, 0.5033, 0.6479], ["Ta", 0.1757, 0.6693, 0.6736], ["O", 0.3295, 0.7897, 0.6971], ["O", 0.687, 0.421, 0.9095], ["O", 0.4486, 0.1848, 0.762], ["O", 0.1714, 0.663, 0.8119], ["O", 0.4115, 0.4573, 0.6939], ["O", 0.7045, 0.1828, 0.7476], ["O", 0.3421, 0.674, 0.9608], ["Sn", 0.518, 0.7372, 0.869], ["O", 0.6774, 0.0497, 0.9195], ["O", 0.0964, 0.9303, 0.6914], ["O", 0.5735, 0.7352, 0.7042], ["O", 0.3337, 0.5628, 0.7402], ["Ta", 0.0947, 0.841, 0.7249], ["Sn", 0.1364, 0.1184, 0.6744], ["O", 0.3591, 0.1789, 0.9568], ["O", 0.6263, 0.3038, 0.6481], ["O", 0.1766, 0.3426, 0.9611], ["Ta", 0.0883, 0.4479, 0.8326], ["O", 0.6441, 0.8088, 0.6502], ["O", 0.534, 0.2052, 0.6997], ["O", 0.9825, 0.013, 0.6481], ["O", 0.1723, 0.8928, 0.9619], ["O", 0.2385, 0.1179, 0.7927], ["Sn", 0.4894, 0.3352, 0.6767], ["O", 0.9531, 0.9785, 0.9626], ["O", 0.6174, 0.281, 0.8075], ["O", 0.3447, 0.6821, 0.6493], ["O", 0.8649, 0.343, 0.9158], ["O", 0.4011, 0.3745, 0.8138], ["O", 0.2581, 0.3133, 0.7542], ["O", 0.4284, 0.6924, 0.7889], ["O", 0.3248, 0.187, 0.6513], ["Sn", 0.4775, 0.8361, 0.9389], ["O", 0.8922, 0.7002, 0.7345], ["O", 0.9184, 0.4348, 0.8096], ["O", 0.712, 0.8066, 0.7575], ["O", 0.1662, 0.504, 0.9117], ["O", 0.8383, 0.6968, 0.6504], ["Sn", 0.7698, 0.3053, 0.781], ["O", 0.6638, 0.8761, 0.9618], ["Ta", 0.2901, 0.9972, 0.9325], ["Ta", 0.037, 0.0687, 0.8871], ["Sn", 0.0029, 0.3302, 0.6722], ["O", 0.1671, 0.7927, 0.6477], ["O", 0.3961, 0.9907, 0.8083], ["Sn", 0.3411, 0.4723, 0.7854], ["O", 0.4759, 0.8821, 0.7536], ["O", 0.0629, 0.2279, 0.7012], ["O", 0.1883, 0.2221, 0.8704], ["O", 0.5325, 0.5621, 0.7637], ["O", 0.8708, 0.1749, 0.9611], ["O", 0.4205, 0.3685, 0.9003], ["O", 0.8817, 0.6826, 0.7969], ["Sn", 0.7422, 0.64, 0.7667], ["Ta", 0.4245, 0.1765, 0.8102], ["O", 0.2981, 0.9885, 0.7307], ["Ta", 0.8541, 0.5172, 0.9352], ["Ta", 0.2533, 0.3965, 0.7153], ["O", 0.4858, 0.1548, 0.9135], ["O", 0.1477, 0.4163, 0.7956]]}, "structure_after_r2scan": {"lattice_angstrom": [[9.567, 5.524, 0.0], [-9.567, 5.524, 0.0], [0.0, 0.0, 46.05]], "sites_fractional": [["Ga", 0.0031, 0.5, 0.6081], ["Ga", 0.1655, 0.8294, 0.6091], ["Ga", 0.9986, 0.9991, 0.6097], ["Ga", 0.1655, 0.3287, 0.6095], ["Ga", 0.3343, 0.666, 0.609], ["Ga", 0.3326, 0.1683, 0.6103], ["Ga", 0.5025, 0.5002, 0.608], ["Ga", 0.6658, 0.8317, 0.6091], ["Ga", 0.5015, 0.9997, 0.6083], ["Ga", 0.664, 0.3328, 0.6085], ["Ga", 0.8346, 0.6708, 0.6112], ["Ga", 0.8329, 0.1658, 0.6085], ["N", 0.1687, 0.6654, 0.5943], ["N", 0.3333, 0.0006, 0.5968], ["N", 0.1672, 0.1644, 0.5951], ["N", 0.333, 0.498, 0.5961], ["N", 0.5002, 0.8325, 0.595], ["N", 0.4978, 0.3314, 0.5948], ["N", 0.6681, 0.6679, 0.5949], ["N", 0.8306, 0.9986, 0.5956], ["N", 0.6673, 0.1676, 0.5949], ["N", 0.834, 0.5013, 0.5969], ["N", 0.0014, 0.8334, 0.5957], ["N", 0.9999, 0.3313, 0.595], ["Ga", 0.1672, 0.6667, 0.5525], ["Ga", 0.3331, 0.0004, 0.5535], ["Ga", 0.1669, 0.1663, 0.5531], ["Ga", 0.333, 0.4996, 0.5533], ["Ga", 0.5002, 0.8331, 0.5528], ["Ga", 0.4991, 0.3326, 0.5527], ["Ga", 0.6675, 0.6672, 0.5529], ["Ga", 0.833, 0.9997, 0.5531], ["Ga", 0.667, 0.1669, 0.5527], ["Ga", 0.8335, 0.5009, 0.5536], ["Ga", 1.0, 0.8333, 0.5534], ["Ga", 0.0002, 0.333, 0.5528], ["N", 0.0, 0.5, 0.539], ["N", 0.1667, 0.8333, 0.539], ["N", 0.0, 0.0, 0.539], ["N", 0.1667, 0.3333, 0.539], ["N", 0.3333, 0.6667, 0.539], ["N", 0.3333, 0.1667, 0.539], ["N", 0.5, 0.5, 0.539], ["N", 0.6667, 0.8333, 0.539], ["N", 0.5, 0.0, 0.539], ["N", 0.6667, 0.3333, 0.539], ["N", 0.8333, 0.6667, 0.539], ["N", 0.8333, 0.1667, 0.539], ["Ga", 0.0, 0.5, 0.4965], ["Ga", 0.1667, 0.8333, 0.4965], ["Ga", 0.0, 0.0, 0.4965], ["Ga", 0.1667, 0.3333, 0.4965], ["Ga", 0.3333, 0.6667, 0.4965], ["Ga", 0.3333, 0.1667, 0.4965], ["Ga", 0.5, 0.5, 0.4965], ["Ga", 0.6667, 0.8333, 0.4965], ["Ga", 0.5, 0.0, 0.4965], ["Ga", 0.6667, 0.3333, 0.4965], ["Ga", 0.8333, 0.6667, 0.4965], ["Ga", 0.8333, 0.1667, 0.4965], ["N", 0.1667, 0.6667, 0.4826], ["N", 0.3333, 1.0, 0.4826], ["N", 0.1667, 0.1667, 0.4826], ["N", 0.3333, 0.5, 0.4826], ["N", 0.5, 0.8333, 0.4826], ["N", 0.5, 0.3333, 0.4826], ["N", 0.6667, 0.6667, 0.4826], ["N", 0.8333, 1.0, 0.4826], ["N", 0.6667, 0.1667, 0.4826], ["N", 0.8333, 0.5, 0.4826], ["N", 0.0, 0.8333, 0.4826], ["N", 1.0, 0.3333, 0.4826], ["Ga", 0.1667, 0.6667, 0.4401], ["Ga", 0.3333, 1.0, 0.4401], ["Ga", 0.1667, 0.1667, 0.4401], ["Ga", 0.3333, 0.5, 0.4401], ["Ga", 0.5, 0.8333, 0.4401], ["Ga", 0.5, 0.3333, 0.4401], ["Ga", 0.6667, 0.6667, 0.4401], ["Ga", 0.8333, 1.0, 0.4401], ["Ga", 0.6667, 0.1667, 0.4401], ["Ga", 0.8333, 0.5, 0.4401], ["Ga", 0.0, 0.8333, 0.4401], ["Ga", 1.0, 0.3333, 0.4401], ["N", 0.0, 0.5, 0.4262], ["N", 0.1667, 0.8333, 0.4262], ["N", 0.0, 0.0, 0.4262], ["N", 0.1667, 0.3333, 0.4262], ["N", 0.3333, 0.6667, 0.4262], ["N", 0.3333, 0.1667, 0.4262], ["N", 0.5, 0.5, 0.4262], ["N", 0.6667, 0.8333, 0.4262], ["N", 0.5, 0.0, 0.4262], ["N", 0.6667, 0.3333, 0.4262], ["N", 0.8333, 0.6667, 0.4262], ["N", 0.8333, 0.1667, 0.4262], ["Ga", 0.0, 0.5, 0.3837], ["Ga", 0.1667, 0.8333, 0.3837], ["Ga", 0.0, 0.0, 0.3837], ["Ga", 0.1667, 0.3333, 0.3837], ["Ga", 0.3333, 0.6667, 0.3837], ["Ga", 0.3333, 0.1667, 0.3837], ["Ga", 0.5, 0.5, 0.3837], ["Ga", 0.6667, 0.8333, 0.3837], ["Ga", 0.5, 0.0, 0.3837], ["Ga", 0.6667, 0.3333, 0.3837], ["Ga", 0.8333, 0.6667, 0.3837], ["Ga", 0.8333, 0.1667, 0.3837], ["N", 0.1667, 0.6667, 0.3698], ["N", 0.3333, 1.0, 0.3698], ["N", 0.1667, 0.1667, 0.3698], ["N", 0.3333, 0.5, 0.3698], ["N", 0.5, 0.8333, 0.3698], ["N", 0.5, 0.3333, 0.3698], ["N", 0.6667, 0.6667, 0.3698], ["N", 0.8333, 1.0, 0.3698], ["N", 0.6667, 0.1667, 0.3698], ["N", 0.8333, 0.5, 0.3698], ["N", 0.0, 0.8333, 0.3698], ["N", 1.0, 0.3333, 0.3698], ["H", 0.3333, 1.0, 0.3476], ["H", 0.1667, 0.1667, 0.3476], ["H", 0.3333, 0.5, 0.3476], ["H", 0.5, 0.8333, 0.3476], ["H", 0.6667, 0.6667, 0.3476], ["H", 0.6667, 0.1667, 0.3476], ["H", 0.8333, 0.5, 0.3476], ["H", 0.0, 0.8333, 0.3476], ["H", 1.0, 0.3333, 0.3476], ["Ga", 0.9991, 0.5, 0.0018], ["Ga", 0.1668, 0.8382, 0.0004], ["Ga", 0.9973, 0.9983, 0.0013], ["Ga", 0.1689, 0.3349, 0.0], ["Ga", 0.3345, 0.6668, 0.9995], ["Ga", 0.335, 0.1685, 0.999], ["Ga", 0.4995, 0.499, 0.9985], ["Ga", 0.6657, 0.8375, 0.0019], ["Ga", 0.4962, 0.9999, 0.9999], ["Ga", 0.6674, 0.3337, 0.999], ["Ga", 0.8334, 0.6655, 0.9997], ["Ga", 0.8378, 0.1685, 0.0007], ["N", 0.1669, 0.6697, 0.013], ["N", 0.3335, 0.0039, 0.0144], ["N", 0.1675, 0.1652, 0.0131], ["N", 0.3365, 0.5012, 0.0139], ["N", 0.4986, 0.8355, 0.0146], ["N", 0.5006, 0.3333, 0.0135], ["N", 0.6664, 0.6678, 0.0124], ["N", 0.833, 0.0014, 0.0155], ["N", 0.6674, 0.1663, 0.0126], ["N", 0.8319, 0.4991, 0.0145], ["N", 0.9976, 0.8315, 0.0142], ["N", 0.0023, 0.3354, 0.0148], ["Ga", 0.1671, 0.6674, 0.056], ["Ga", 0.3337, 0.0011, 0.0564], ["Ga", 0.1674, 0.1666, 0.0559], ["Ga", 0.3342, 0.5003, 0.056], ["Ga", 0.4994, 0.8338, 0.0565], ["Ga", 0.5, 0.3332, 0.0558], ["Ga", 0.6664, 0.6663, 0.0557], ["Ga", 0.8333, 0.0005, 0.0571], ["Ga", 0.6667, 0.1666, 0.0557], ["Ga", 0.8327, 0.4996, 0.0565], ["Ga", 0.9995, 0.8327, 0.0564], ["Ga", 0.0005, 0.3334, 0.0567], ["N", 0.0, 0.5, 0.0703], ["N", 0.1667, 0.8333, 0.0703], ["N", 0.0, 0.0, 0.0703], ["N", 0.1667, 0.3333, 0.0703], ["N", 0.3333, 0.6667, 0.0703], ["N", 0.3333, 0.1667, 0.0703], ["N", 0.5, 0.5, 0.0703], ["N", 0.6667, 0.8333, 0.0703], ["N", 0.5, 0.0, 0.0703], ["N", 0.6667, 0.3333, 0.0703], ["N", 0.8333, 0.6667, 0.0703], ["N", 0.8333, 0.1667, 0.0703], ["Ga", 0.0, 0.5, 0.1128], ["Ga", 0.1667, 0.8333, 0.1128], ["Ga", 0.0, 0.0, 0.1128], ["Ga", 0.1667, 0.3333, 0.1128], ["Ga", 0.3333, 0.6667, 0.1128], ["Ga", 0.3333, 0.1667, 0.1128], ["Ga", 0.5, 0.5, 0.1128], ["Ga", 0.6667, 0.8333, 0.1128], ["Ga", 0.5, 0.0, 0.1128], ["Ga", 0.6667, 0.3333, 0.1128], ["Ga", 0.8333, 0.6667, 0.1128], ["Ga", 0.8333, 0.1667, 0.1128], ["N", 0.1667, 0.6667, 0.1267], ["N", 0.3333, 1.0, 0.1267], ["N", 0.1667, 0.1667, 0.1267], ["N", 0.3333, 0.5, 0.1267], ["N", 0.5, 0.8333, 0.1267], ["N", 0.5, 0.3333, 0.1267], ["N", 0.6667, 0.6667, 0.1267], ["N", 0.8333, 1.0, 0.1267], ["N", 0.6667, 0.1667, 0.1267], ["N", 0.8333, 0.5, 0.1267], ["N", 0.0, 0.8333, 0.1267], ["N", 1.0, 0.3333, 0.1267], ["Ga", 0.1667, 0.6667, 0.1692], ["Ga", 0.3333, 1.0, 0.1692], ["Ga", 0.1667, 0.1667, 0.1692], ["Ga", 0.3333, 0.5, 0.1692], ["Ga", 0.5, 0.8333, 0.1692], ["Ga", 0.5, 0.3333, 0.1692], ["Ga", 0.6667, 0.6667, 0.1692], ["Ga", 0.8333, 1.0, 0.1692], ["Ga", 0.6667, 0.1667, 0.1692], ["Ga", 0.8333, 0.5, 0.1692], ["Ga", 0.0, 0.8333, 0.1692], ["Ga", 1.0, 0.3333, 0.1692], ["N", 0.0, 0.5, 0.1831], ["N", 0.1667, 0.8333, 0.1831], ["N", 0.0, 0.0, 0.1831], ["N", 0.1667, 0.3333, 0.1831], ["N", 0.3333, 0.6667, 0.1831], ["N", 0.3333, 0.1667, 0.1831], ["N", 0.5, 0.5, 0.1831], ["N", 0.6667, 0.8333, 0.1831], ["N", 0.5, 0.0, 0.1831], ["N", 0.6667, 0.3333, 0.1831], ["N", 0.8333, 0.6667, 0.1831], ["N", 0.8333, 0.1667, 0.1831], ["Ga", 0.0, 0.5, 0.2256], ["Ga", 0.1667, 0.8333, 0.2256], ["Ga", 0.0, 0.0, 0.2256], ["Ga", 0.1667, 0.3333, 0.2256], ["Ga", 0.3333, 0.6667, 0.2256], ["Ga", 0.3333, 0.1667, 0.2256], ["Ga", 0.5, 0.5, 0.2256], ["Ga", 0.6667, 0.8333, 0.2256], ["Ga", 0.5, 0.0, 0.2256], ["Ga", 0.6667, 0.3333, 0.2256], ["Ga", 0.8333, 0.6667, 0.2256], ["Ga", 0.8333, 0.1667, 0.2256], ["N", 0.1667, 0.6667, 0.2395], ["N", 0.3333, 1.0, 0.2395], ["N", 0.1667, 0.1667, 0.2395], ["N", 0.3333, 0.5, 0.2395], ["N", 0.5, 0.8333, 0.2395], ["N", 0.5, 0.3333, 0.2395], ["N", 0.6667, 0.6667, 0.2395], ["N", 0.8333, 1.0, 0.2395], ["N", 0.6667, 0.1667, 0.2395], ["N", 0.8333, 0.5, 0.2395], ["N", 0.0, 0.8333, 0.2395], ["N", 1.0, 0.3333, 0.2395], ["H", 0.3333, 1.0, 0.2616], ["H", 0.1667, 0.1667, 0.2616], ["H", 0.3333, 0.5, 0.2616], ["H", 0.5, 0.8333, 0.2616], ["H", 0.6667, 0.6667, 0.2616], ["H", 0.6667, 0.1667, 0.2616], ["H", 0.8333, 0.5, 0.2616], ["H", 0.0, 0.8333, 0.2616], ["H", 1.0, 0.3333, 0.2616], ["O", 0.0614, 0.559, 0.862], ["O", 0.839, 0.6346, 0.9602], ["Ta", 0.8305, 0.9931, 0.9383], ["Sn", 0.6663, 0.1756, 0.673], ["O", 0.1639, 0.4878, 0.6948], ["O", 0.039, 0.6517, 0.7021], ["Ta", 0.5247, 0.7304, 0.7467], ["O", 0.1627, 0.7622, 0.761], ["Ta", 0.1743, 0.6488, 0.8936], ["Sn", 0.6742, 0.6627, 0.6724], ["Sn", 0.0323, 0.3425, 0.9382], ["O", 0.6975, 0.1643, 0.8657], ["Ta", 0.7943, 0.0911, 0.8413], ["O", 0.6778, 0.5056, 0.696], ["O", 0.8695, 0.9098, 0.9071], ["O", 0.5219, 0.5652, 0.8591], ["O", 0.4166, 0.2176, 0.8495], ["O", 0.9238, 0.0241, 0.8537], ["O", 0.9772, 0.4748, 0.9613], ["O", 0.5638, 0.7723, 0.9095], ["O", 0.3086, 0.8413, 0.9153], ["Ta", 0.679, 0.2037, 0.9039], ["O", 0.0704, 0.9665, 0.748], ["O", 0.6413, 0.9021, 0.8454], ["Sn", 0.3299, 0.8054, 0.7885], ["Sn", 0.8385, 0.4926, 0.7196], ["Sn", 0.008, 0.6095, 0.7856], ["O", 0.9905, 0.1664, 0.9133], ["O", 0.0089, 0.642, 0.9127], ["O", 0.3366, 0.72, 0.8691], ["O", 0.6074, 0.0113, 0.701], ["O", 0.84, 0.342, 0.6934], ["O", 0.5085, 0.4699, 0.9588], ["Ta", 0.2527, 0.1275, 0.753], ["Ta", 0.5083, 0.342, 0.9332], ["Sn", 0.5046, 0.8381, 0.6745], ["O", 0.1446, 0.3012, 0.6489], ["O", 0.5296, 0.0005, 0.6481], ["O", 0.1663, 0.0059, 0.9062], ["Ta", 0.3744, 0.3703, 0.8579], ["O", 0.9455, 0.4613, 0.7534], ["Sn", 0.5098, 0.0701, 0.734], ["O", 0.7093, 0.445, 0.7553], ["O", 0.6721, 0.342, 0.9588], ["O", 0.2677, 0.2045, 0.71], ["O", 0.4585, 0.9825, 0.9601], ["O", 0.8298, 0.187, 0.6494], ["O", 0.5352, 0.4997, 0.6474], ["O", 0.2536, 0.4512, 0.8486], ["O", 0.7807, 0.1352, 0.8042], ["O", 0.9635, 0.2738, 0.8486], ["O", 0.0404, 0.501, 0.6478], ["Ta", 0.1752, 0.6662, 0.6733], ["O", 0.3286, 0.7883, 0.697], ["O", 0.6891, 0.4153, 0.9093], ["O", 0.4454, 0.1828, 0.7621], ["O", 0.1714, 0.6635, 0.8125], ["O", 0.4086, 0.4483, 0.6944], ["O", 0.7018, 0.1798, 0.7476], ["O", 0.3484, 0.6722, 0.9606], ["Sn", 0.5211, 0.7364, 0.8685], ["O", 0.6809, 0.0512, 0.9199], ["O", 0.097, 0.9275, 0.6913], ["O", 0.5716, 0.7324, 0.7039], ["O", 0.3346, 0.56, 0.7398], ["Ta", 0.096, 0.8381, 0.7247], ["Sn", 0.1361, 0.1158, 0.6746], ["O", 0.3602, 0.1752, 0.957], ["O", 0.6269, 0.3026, 0.648], ["O", 0.1767, 0.3396, 0.9611], ["Ta", 0.0906, 0.4458, 0.8331], ["O", 0.6442, 0.809, 0.6501], ["O", 0.5332, 0.205, 0.6997], ["O", 0.9829, 0.0093, 0.6483], ["O", 0.1724, 0.889, 0.9619], ["O", 0.2362, 0.1123, 0.7936], ["Sn", 0.4937, 0.3368, 0.6761], ["O", 0.9503, 0.9731, 0.9627], ["O", 0.6178, 0.2745, 0.8071], ["O", 0.3445, 0.681, 0.6493], ["O", 0.8664, 0.3392, 0.9157], ["O", 0.4017, 0.3713, 0.8139], ["O", 0.2553, 0.3102, 0.755], ["O", 0.4268, 0.6896, 0.7891], ["O", 0.3256, 0.1874, 0.6516], ["Sn", 0.4801, 0.8355, 0.9388], ["O", 0.8911, 0.6979, 0.734], ["O", 0.9188, 0.4322, 0.8099], ["O", 0.7098, 0.8019, 0.7571], ["O", 0.1687, 0.5014, 0.9122], ["O", 0.8378, 0.6957, 0.6503], ["Sn", 0.7725, 0.3016, 0.781], ["O", 0.6638, 0.8738, 0.9619], ["Ta", 0.2914, 0.9939, 0.9328], ["Ta", 0.0386, 0.0642, 0.8868], ["Sn", 0.0024, 0.328, 0.6722], ["O", 0.1651, 0.79, 0.6478], ["O", 0.3948, 0.9862, 0.8085], ["Sn", 0.3421, 0.4697, 0.7857], ["O", 0.4732, 0.8788, 0.7536], ["O", 0.0596, 0.2243, 0.701], ["O", 0.1916, 0.2176, 0.8703], ["O", 0.5323, 0.5606, 0.7644], ["O", 0.8736, 0.1712, 0.961], ["O", 0.4235, 0.3649, 0.9003], ["O", 0.8807, 0.6789, 0.7968], ["Sn", 0.7427, 0.6382, 0.7663], ["Ta", 0.4249, 0.1726, 0.8102], ["O", 0.2966, 0.9861, 0.7312], ["Ta", 0.8561, 0.5136, 0.9353], ["Ta", 0.2508, 0.3904, 0.7156], ["O", 0.4876, 0.151, 0.9137], ["O", 0.15, 0.4184, 0.7956]]}, "definitions": "The barrier for holes is the channel's valence edge less the insulator's, and that for electrons is the insulator's conduction edge less the channel's. By our own rule, the glass's valence edge passes over one filled level for every 20 anions, which in oxides usually puts it 0.2 to 0.7 eV under the highest, and with nitrogen can put it further. Its conduction edge passes over up to as many empty levels that are spread over fewer than ten atoms.", "run_times": ["r²SCAN and HSE06 on the channel's crystal (4 atoms): 11 s on 16 vCPUs (Intel Xeon).", "melt, quench and vibrations of the glass with PET-MAD, 6 runs (104 atoms): 1,680 to 3,561 s each on 4 vCPUs (AMD EPYC).", "r²SCAN relaxation of the glass in the DFT code, 6 runs (104 atoms): 320 to 1,345 s each on 16 vCPUs (Intel Xeon).", "levels of the glass in the DFT code, once with HSE06 and twice with dielectric-dependent PBE0, 6 runs (104 atoms): 347 to 1,735 s each on 16 vCPUs (Intel Xeon).", "melt and quench of the insulator on the channel with PET-MAD, 10 runs (281 atoms): 1,075 to 1,643 s each on 16 vCPUs (AMD EPYC).", "r²SCAN relaxation of the stack in the DFT code, 10 runs (371 atoms): 473 to 1,008 s each on 16 vCPUs (Intel Xeon)."]}